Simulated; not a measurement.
{"formula": "Sr2NiWO6", "space_group": "C2/m", "property": "orbital make-up of the electronic states", "method": {"name": "r²SCAN+U (U = 2.4 eV on Ni and 3 eV on W), with Löwdin's projections of the states", "program": "our DFT code", "known_error": "In our tests on eleven compounds of Cr to Ni, VASP's U, which acts on other orbitals than our DFT code's, gave the d states 1 to 9 points more of the valence edge, in one made the lowest empty state another band's, and moved the d states' centre up by up to 0.4 eV and the anion's p down by up to 0.6 in the five where those were compared, while another choice of orbitals often changes a share by 10 to 60% of itself."}, "notes": ["Our DFT code projects the states on free atoms' orbitals, made orthogonal by Löwdin's method, and our own script averages over energy, so counts and shares are approximate.", "A shell's centre is the mean energy of the middle 80% of its filled states, over all its element's atoms, and its marks are the means around their 10% and 90% points. Its count includes its share of the bonds, so a formally empty shell has one too.", "What a shell has below the lowest energy that is counted, as in the 2s bands of N, O and F, is left out, so its count can be short.", "Energies are from the valence-band top, and states are counted down to −12 eV. A shell may have gaps between its marks, so its centre is a mean and needn't be a level. Weight in a distant band can pull a mark far out, and the centre too.", "The U lowers the filled states of the shell that it acts on and raises the empty ones, so these figures depend on its size.", "The shares of the highest filled and the lowest empty state are means over any states that are degenerate with them. Those within 0.3 eV can differ, since a flatter band nearby can outweigh that state.", "The rest of the states lies in shells that aren't named, such as most elements' outer s, or in no orbital, as between the atoms. Most metals' empty p shells aren't projected on, so their neighbours' counts and shares take in part of that weight.", "The empty d shell of Sr is projected on for the shares, and not for the counts.", "The d shell of Sr is wide enough to take in part of the neighbours' states, so its weight in the filled states can be too high.", "These states are calculated without spin–orbit coupling, which would split W 5d.", "The remaining notes are on the crystal's structure and ground state.", "In our tests on oxides of divalent Mn or Ni, the gap in r²SCAN with a U was mostly too narrow, by up to 1.8 eV.", "r²SCAN+U can choose the wrong magnetic order, or give one to a crystal that really has none."], "structure": {"cell": {"a": 9.658, "b": 5.571, "c": 5.615, "beta": 125.49}, "sites": [["Sr", "4i", 0.2506, 0, 0.7481], ["Ni", "2a", 0, 0, 0], ["W", "2d", 0, 0.5, 0.5], ["O", "4i", 0.2592, 0, 0.2081], ["O", "8j", 0.0267, 0.258, 0.2868]], "relaxed_in": "r²SCAN+U (U = 2.4 eV on Ni and 3 eV on W)", "starting_structure": "a calculated one from the Alexandria database"}, "values": {"filled_shells": {"Ni 3d": {"electrons_per_atom": 8.2, "centre_eV": -2.31, "lower_mark_eV": -4.9, "upper_mark_eV": -0.4}, "W 5d": {"electrons_per_atom": 3.0, "centre_eV": -4.35, "lower_mark_eV": -5.5, "upper_mark_eV": -2.7}, "O 2p": {"electrons_per_atom": 5.1, "centre_eV": -2.34, "lower_mark_eV": -5.0, "upper_mark_eV": -0.4}}, "shares_within_0.3_eV_of_the_valence_band_top_percent": {"O 2p": 70, "Ni 3d": 26, "Sr 4d": 1, "W 5d": 1, "the rest": 2}, "shares_within_0.3_eV_of_the_conduction_band_bottom_percent": {"W 5d": 61, "O 2p": 24, "Sr 4d": 6, "Ni 3d": 4, "the rest": 5}, "shares_of_the_highest_filled_state_percent": {"O 2p": 65, "Ni 3d": 31, "Sr 4d": 1, "the rest": 2}, "shares_of_the_lowest_empty_state_percent": {"W 5d": 64, "O 2p": 17, "Sr 4d": 10, "Ni 3d": 6, "the rest": 3}}, "ground_state": {"method": "r²SCAN+U", "program": "our DFT code", "energy_above_hull_meV_per_atom": 0, "magnetic_order": "antiferromagnetic"}, "run_times": {"this_property": ["Our DFT code, r²SCAN+U single point with density of states, 2 runs (20 atoms, 108 k-points, 864-point k-mesh for the density of states, spin-polarised): 99 s to 3.1 min each on 16 vCPUs (AMD EPYC).", "Of these, the runs added for the analysis of the shells (methods run: r²SCAN+U) used 26 vCPU-minutes.", "Of these, the runs added for the analysis of the band edges (methods run: r²SCAN+U) used 50 vCPU-minutes.", "A calculation may also rest on runs that weren't added for it."]}}